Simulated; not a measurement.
{"formula": "NaInS2", "space_group": "R-3m", "property": "relaxed structure and formation energy", "method": {"name": "r²SCAN", "program": "dft", "known_error": "On compounds other than oxides and halides in our tests, it missed measured formation enthalpies by 0.06 eV per atom and volumes by 1.6% on average. Its competing phases and elements may have used any of our builds. Put on one zero, their energies agreed within 0.13 meV per atom in nine of ten, but about one magnetic run in fifty ended in another state."}, "notes": ["A learned potential took the relaxation's first steps, and DFT finished it. No distortion of lower symmetry was looked for, except any that an order of spins or orbitals brings, so the crystal may be unstable against one.", "The hull is built from a list of measured and predicted phases of these elements, in the same method. Most of those were relaxed by a learned potential and then loosely by DFT, which in a few left the potential's cell as it was.", "The formation energy is relative to bcc Na, tetragonal In and orthorhombic S₈.", "The gap in r²SCAN is typically 20 to 30% too narrow, by our tests."], "structure": {"cell": {"a": 3.822, "c": 19.915}, "sites": [["Na", "3a", 0, 0, 0], ["In", "3b", 0, 0, 0.5], ["S", "6c", 0, 0, 0.24]], "relaxed_in": "r²SCAN", "before_relaxation": {"source": "a measured one from the Crystallography Open Database", "space_group": "R-3m", "cell": {"a": 3.803, "c": 19.89}, "sites": [["Na", "3a", 0, 0, 0], ["In", "3b", 0, 0, 0.5], ["S", "6c", 0, 0, 0.24]]}}, "values": {"formation_energy_eV_per_atom": -1.107, "energy_above_hull_meV_per_atom": 0, "cohesive_energy_eV_per_atom": 3.45, "band_gap_eV": 2.31, "gap_is_direct": false, "least_direct_gap_eV": 2.52, "density_g_per_cm3": 3.99, "volume_Å3_per_atom": 20.99, "magnetic_order": "none", "dimensions_of_bonding": 3, "is_polar": false, "nearest_neighbours_Å": {"In–S": 2.65, "Na–S": 2.88}, "neighbours": {"Na": "6 S at 2.88 Å [NaS₆ octahedron, angles 83 to 97°]", "In": "6 S at 2.65 Å [InS₆ octahedron]", "S": "3 In at 2.65 Å and 3 Na at 2.88 Å"}, "shortest_distances_of_other_pairs_Å": {"Na–Na": 3.82, "In–In": 3.82, "Na–In": 3.99}, "lowest_mixture_of_other_formulas": [{"formula": "NaIn3S5", "space_group": "Pbam", "share_of_atoms": 0.562, "formation_energy_eV_per_atom": -0.914, "structure_is_from": "the Materials Project"}, {"formula": "Na3InS3", "space_group": "C2/c", "share_of_atoms": 0.438, "formation_energy_eV_per_atom": -1.19, "structure_is_from": "the Materials Project"}], "energy_above_that_mixture_meV_per_atom": -72}, "measured": ["Measured at an unlisted temperature: a = 3.803 Å and c = 19.890 Å (Hoppe et al., Zeitschrift für anorganische und allgemeine Chemie 309, 49, 1961; COD 1537425). The relaxed volume is 1.1% larger. In the measured cell, the relaxed fractional coordinates put every atom within 0.01 Å of its measured place.", "Measured: band gap 2.3 eV.", "Measured: volume 20.76 Å³/atom (diffraction)."], "notes_on_the_results": {"notes": ["Through its 6 S, Na shares edges with 6 Na and 6 In, and corners with 6 In. Through its 6 S, In shares edges with 6 Na and 6 In, and corners with 6 Na.", "Learned potentials relaxed some other structures of this formula and put them higher, and DFT didn't calculate them, so one may still be lower. The nearest are in space groups Pna2_1 and I4/mcm, and are estimated to lie about 35 and 90 meV per atom higher.", "The relaxed crystal is itself among the listed phases, one from the Materials Project, and the Materials Project or the COD lists a sample in its space group.", "No moments survive from a start with parallel spins.", "The band gap is indirect, from a point near k = (0, 0.14, 1) to the zone-boundary point k = (0, 0.5, 1). The least direct gap lies at the zone-boundary point k = (0, 0.5, 1). Here k is in the reciprocal axes of the conventional cell."]}, "run_times": {"relaxation_and_ground_state": ["r²SCAN single point, 2 runs (4 atoms): 6 s (108 k-points, spin-polarised) and 8 s (500 k-points) on 4 vCPUs (AMD EPYC).", "r²SCAN relaxation (4 atoms, 108 k-points, 4 steps): 8 s on 4 vCPUs (AMD EPYC).", "r²SCAN single point with band energies, 2 runs (4 atoms, 108 k-points): 6 s (bands at 24 k-points) and 9 s (bands at 89 k-points) on 4 vCPUs (AMD EPYC).", "Together these used 2.5 vCPU-minutes."]}}